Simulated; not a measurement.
{"formula": "Cu2MgO4", "space_group": "I4_1/a", "property": "large polarons", "method": {"name": "r²SCAN, by Fröhlich's model and Feynman's solution of it, from the band masses, the Born charges and the vibrations at Γ", "program": "dft", "known_error": "In our tests on six simple semiconductors and halides, the electrons' coupling lay within 20% of the value that follows from measurements in five (listed by Devreese, arXiv:cond-mat/0004497) and was half of it in CuCl (whose measured phonon we took from memory), and holes, edges of d or f bands and compounds of Pb, Bi or Po weren't tested."}, "notes": ["Masses are in electron masses, at the polar phonons' energy from each band edge, and α is the Fröhlich coupling. The model leaves out short-range forces, which can trap a carrier whatever its α.", "Here k is in the reciprocal vectors of the cell that is given.", "The remaining notes are on the crystal's structure and ground state.", "In our tests on oxides and fluorides of Cu or Ag that is beyond divalent, the gap in r²SCAN was typically 45 to 65% narrower than HSE06's, which may itself be too wide."], "caution": "Some of these results are doubtful; see the notes after them.", "structure": {"origin_choice": 2, "cell": {"a": 5.369, "c": 9.312}, "sites": [["Cu", "8c", 0, 0, 0], ["Mg", "4b", 0, 0.25, 0.625], ["O", "16f", 0.1568, 0.0468, 0.8272]], "relaxed_in": "r²SCAN", "starting_structure": "a calculated one from the Materials Project"}, "values": {"electron_frohlich_coupling": 1.28, "electron_polaron_binding_meV": 50, "electron_polaron_mass_m_e": 2.5, "hole_frohlich_coupling": 1.61, "hole_polaron_binding_meV": 66, "hole_polaron_mass_m_e": 5.7, "mean_longitudinal_polar_phonon_meV": 40}, "ground_state": {"method": "r²SCAN", "program": "dft", "energy_above_hull_meV_per_atom": 11, "magnetic_order": "none"}, "notes_on_the_results": {"notes": ["ε∞ is 9.08 and ε₀ is 15.5, and 1/ε∞ − 1/ε₀, as a mean over directions, is 0.0445. The longitudinal polar modes that screen most lie between 18 and 88 meV. One mean stands for them only roughly.", "Electrons, at Γ: the conductivity mass is 1.9, and α uses ⟨√m⟩² = 2.1. Summed over the polar modes, α is 1.28, and with a mean phonon of 38 meV the length √(ħ/2mω) is 6.8 Å. The polaron is bound by 49.8 meV, and its mass is 2.5. By direction and band, the masses run from about 1.5 to 4.9 or more, so one mass stands for them only roughly.", "Holes, at a point near k = (0.16, 0.48, 0): the conductivity mass is 4.1, and α uses ⟨√m⟩² = 3.6. Summed over the polar modes, α is 1.61, and with a mean phonon of 40 meV the length √(ħ/2mω) is 5.2 Å. The polaron is bound by 66.4 meV, and its mass is 5.7. With the band's anisotropy, the coupling adds to the polaron's mass, to first order, as α = 1.80 would in a round band. By direction and band, the masses run from about 2.4 to 7.8 or more, so one mass stands for them only roughly. So heavy a carrier, with so short a length, may really be a small polaron, which this model doesn't describe.", "Each band within 0.12 eV of an edge is calculated out to 0.4 Å⁻¹ from it, and interpolated smoothly between the calculated directions. The conductivity mass is from the carriers' mean squared speed in those bands, by Boltzmann's weights. Their kT is set to two fifths of the phonons' energy, so that a parabolic band's current would be carried at that energy.", "For the coupling and the range of masses, a band is taken as a parabola in each direction, which understates α and the polaron's mass where it flattens further out. Where it doesn't reach the phonons' energy, the parabola is fitted where it comes nearest to that, and is rough. In the coupling, a split-off band counts by its Boltzmann factor at 300 K, or is left out if it's over 0.04 eV away and flat in some direction. A polaron's mass is the conductivity mass times the factor that Feynman's whole solution gives for the ellipsoid that best fits its band.", "With so narrow a calculated gap, ε∞ and a light band's mass can be far off, and the polarons' values with them.", "The remaining notes are on the crystal's structure and ground state.", "The crystal's relaxation moved far from the starting structure."]}, "run_times": {"this_property": ["r²SCAN DFPT Γ-point phonons, permittivity and Born charges with their ground state (14 atoms, 6×6×6 k-mesh, 6×6×6 k-mesh for the field's response in a reduced basis): 12 min on 16 vCPUs (AMD EPYC).", "r²SCAN single point with band energies (14 atoms, 6×6×6 k-mesh, bands at 49 k-points): 21 s on 4 vCPUs (Intel Xeon).", "r²SCAN single point with band energies (14 atoms, 6×6×6 k-mesh, bands at 196 k-points): 14 s on 16 vCPUs (Intel Xeon).", "Together these used 3.4 vCPU-hours."]}}